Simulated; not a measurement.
{"formula": "Co2O3F", "space_group": "Cmce", "property": "Bader charges", "method": {"name": "r²SCAN+U (U = 2.3 eV on Co), with Bader's analysis of the density", "program": "our DFT code", "known_error": "In our tests on over 100 crystals, our DFT code's and VASP's mean charges of an element differed by 0.01 e in the median, and by about 0.3 e at most, in perchlorates, where our DFT code's match a calculation with all the electrons."}, "notes": ["A Bader charge is not an oxidation state: in a salt it's usually smaller, and in an alloy it also counts how the atoms share the space.", "Our own script averages the atoms' charges, and gives any maximum of the density on a bond between two like atoms of a non-metal or metalloid to those atoms.", "The remaining notes are on the crystal's structure and ground state.", "In our tests on oxides, the gap in r²SCAN with a U missed measured ones by 0.5 eV on average, and was about as often too wide as too narrow.", "r²SCAN+U can choose the wrong magnetic order, or give one to a crystal that really has none."], "caution": "The crystal's structure or ground state is in some doubt; see the notes after the results.", "values": {"mean_charges_e": {"Co": 1.8, "O": -0.96, "F": -0.74}, "mean_basin_volumes_Å3": {"Co": 7.3, "O": 11.1, "F": 10.8}}, "structure": {"cell": {"a": 6.055, "b": 11.972, "c": 6.461}, "sites": [["Co", "8e", 0.25, 0.1245, 0.25], ["Co", "8f", 0, 0.1256, 0.715], ["O", "8e", 0.25, 0.2707, 0.25], ["O", "8e", 0.25, 0.4784, 0.25], ["O", "8f", 0, 0.1238, 0.4299], ["F", "8f", 0, 0.1255, 0.0304]], "relaxed_in": "r²SCAN+U (U = 2.3 eV on Co)", "starting_structure": "a calculated one from the Materials Project"}, "ground_state": {"method": "r²SCAN+U", "program": "our DFT code", "energy_above_hull_meV_per_atom": 179, "magnetic_order": "antiferromagnetic", "kind_of_order_is_decided_in_this_method": false}, "notes_on_the_results": {"notes": ["The remaining notes are on the crystal's structure and ground state.", "Another structure of this formula, one from the Materials Project in space group C2/m, lies 9 meV per atom below the crystal."]}, "run_times": {"this_property": ["Our DFT code, r²SCAN+U single point with Bader charges (24 atoms, 180 k-points, spin-polarised): 89 s on 16 vCPUs (AMD EPYC)."]}}